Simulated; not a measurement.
{"formula": "NiNpF6", "space_group": "Fm-3m", "property": "relaxed structure and formation energy", "method": {"name": "r²SCAN+U (U = 2.4 eV on Ni and 1 eV on Np)", "program": "dft", "known_error": "On 18 oxides and halides of Np and Pu in our tests, each left out of the fit of its elements' energies, it missed measured formation enthalpies by 0.04 eV per atom on average, but, partly against estimated enthalpies, it put some halides 0.05 to 0.27 too low."}, "notes": ["A learned potential took the relaxation's first steps, and DFT finished it. No distortion of lower symmetry was looked for, except any that an order of spins or orbitals brings, so the crystal may be unstable against one.", "The values with spin–orbit coupling rest on a further run, with no atom moved and the spins started along c. All the others leave it out.", "The hull is built from a list of measured and predicted phases of these elements, in the same method. Most of those were relaxed by a learned potential and then loosely by DFT, which in a few left the potential's cell as it was.", "The energies of the metals with a U, and of O₂, F₂ and Cl₂, each have a shift that is fitted to measured formation enthalpies.", "In our tests on fluorides of Cr and Co, the method favoured the metal's higher valence by about 0.2 eV per metal atom, which bears on the energy above the hull.", "In our tests on halides, partly against estimated enthalpies, the method favoured trivalent Np too much, by up to 0.25 eV per atom, which bears on the energy above the hull.", "The formation energy is relative to Ni's fitted energy, Np's fitted energy and F₂'s fitted energy.", "Our list of phases has no other structure of this formula, so none was compared.", "The moments on neptunium are the spins alone, without the orbital moment, which opposes the spin and is usually as large or larger. The real moments on neptunium, and their order, may be quite different, or they may vanish.", "Neptunium has no stable isotope, so this crystal is radioactive.", "The formation energy isn't corrected for spin–orbit coupling.", "In our tests on five chlorides and bromides, the gap in r²SCAN with a U was up to 1.5 eV too narrow. We have tested no fluoride, whose gap may be several eV too narrow.", "With spin–orbit coupling a gap in r²SCAN+U is usually too narrow, so it needn't be nearer the real one than the gap without.", "r²SCAN+U can choose the wrong magnetic order, or give one to a crystal that really has none."], "caution": "Some of these results are doubtful; see the notes after them.", "values": {"formation_energy_eV_per_atom": -3.288, "energy_above_hull_meV_per_atom": 53, "band_gap_eV": 2.88, "gap_is_direct": true, "least_direct_gap_eV": 2.88, "density_g_per_cm3": 4.71, "volume_Å3_per_atom": 18.07, "magnetic_order": "ferromagnetic", "kind_of_order_is_decided_in_this_method": true, "net_moment_μB_per_formula_unit": 5.0, "band_gap_with_spin_orbit_eV": 2.71, "dimensions_of_bonding": 3, "is_polar": false, "nearest_neighbours_Å": {"Ni–F": 1.99, "Np–F": 2.17}, "neighbours": {"Ni": "6 F at 1.99 Å [NiF₆ octahedron]", "Np": "6 F at 2.17 Å [NpF₆ octahedron]", "F": "1 Ni at 1.99 Å and 1 Np at 2.17 Å"}, "lowest_mixture_of_other_formulas": [{"formula": "NpF4", "space_group": "C2/c", "share_of_atoms": 0.625, "formation_energy_eV_per_atom": -3.96, "structure_is_from": "OQMD"}, {"formula": "NiF2", "space_group": "P4_2/mnm", "share_of_atoms": 0.375, "formation_energy_eV_per_atom": -2.309, "structure_is_from": "the Materials Project"}], "energy_above_that_mixture_meV_per_atom": 53}, "structure": {"cell": {"a": 8.331}, "sites": [["Ni", "4a", 0, 0, 0], ["Np", "4b", 0.5, 0.5, 0.5], ["F", "24e", 0.2394, 0, 0]], "relaxed_in": "r²SCAN+U (U = 2.4 eV on Ni and 1 eV on Np)", "before_relaxation": {"source": "a calculated one from the Alexandria database", "space_group": "Fm-3m", "cell": {"a": 8.366}, "sites": [["Ni", "4a", 0, 0, 0], ["Np", "4b", 0.5, 0.5, 0.5], ["F", "24e", 0.2408, 0, 0]]}}, "notes_on_the_results": {"notes": ["Through its 6 F, Ni shares corners with 6 Np. Through its 6 F, Np shares corners with 6 Ni.", "Occupations of the d and f shells' natural orbitals, out of 1 for each spin, with U = 2.4 eV on Ni and 1 eV on Np: Ni, majority 1.00 × 3, 0.99 × 2 and minority 1.00 × 3, 0.09 × 2; Np, majority 1.00 × 3, 0.11 × 3, 0.00 and minority 0.08 × 3, 0.03 × 3, 0.00. These 5f orbitals are found without spin–orbit coupling, which would mix them, so the real states are combinations of them.", "The electrons with a U may settle in several states, and this is the lowest that a search found in this cell.", "The band gap is direct, at L. Both edges of the gap belong to the majority spin."]}, "run_times": {"relaxation_and_ground_state": ["The learned potential PET-OMat, first guess at the structure, which DFT may not use (8 atoms): 12 s on 4 vCPUs (Intel Xeon).", "r²SCAN+U single point, 13 runs: from 4 s (8 atoms, 4×4×4 k-mesh, spin-polarised, light settings) to 41 s (32 atoms, 16 k-points, spin-polarised, light settings) on 4 vCPUs, summing to 2.6 min.", "r²SCAN+U single point, 2 runs (spin-polarised): 37 s (16 atoms, 256 k-points) and 44 s (32 atoms, 128 k-points) on 16 vCPUs.", "r²SCAN+U search for the lowest filling of the orbitals, 2 runs (8 atoms, 16 k-points, spin-polarised, light settings): 4 to 45 s each on 4 vCPUs.", "r²SCAN+U relaxation (8 atoms, 4×4×4 k-mesh, spin-polarised, 5 steps): 32 s on 4 vCPUs (Intel Xeon).", "r²SCAN+U single point with band energies, 4 runs (8 atoms, spin-polarised): from 13 s (8×8×8 k-mesh, bands at 12 k-points) to 21 s (8×8×8 k-mesh, bands at 33 k-points) on 4 vCPUs, summing to 64 s.", "r²SCAN+U+SOC single point with band energies (8 atoms, 4×4×4 k-mesh, bands at 11 k-points): 34 s on 4 vCPUs (AMD EPYC).", "r²SCAN+U+SOC single point with band energies (8 atoms, 4×4×4 k-mesh, with a search for the band edges over many further k-points): 24 s on 16 vCPUs (AMD EPYC).", "Together these used 51 vCPU-minutes."]}}